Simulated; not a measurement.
{"formula": "RbIn5S8", "space_group": "C2/m", "property": "relaxed structure and formation energy", "method": {"name": "r²SCAN", "program": "dft", "known_error": "On compounds other than oxides and halides in our tests, it missed measured formation enthalpies by 0.06 eV per atom and volumes by 1.6% on average. Its competing phases and elements may have used any of our builds. Put on one zero, their energies agreed within 0.13 meV per atom in nine of ten, but about one magnetic run in fifty ended in another state."}, "notes": ["The hull is built from a list of measured and predicted phases of these elements, in the same method. Most of those were relaxed by a learned potential and then loosely by DFT, which in a few left the potential's cell as it was.", "A label such as In1 counts that element's sites, in the structure's order.", "The formation energy is relative to bcc Rb, tetragonal In and orthorhombic S₈.", "Our list of phases has no other structure of this formula, so none was compared.", "The gap in r²SCAN is typically 20 to 30% too narrow, by our tests."], "caution": "Some of these results are doubtful; see the notes after them.", "values": {"formation_energy_eV_per_atom": -0.89, "energy_above_hull_meV_per_atom": 0, "cohesive_energy_eV_per_atom": 3.49, "band_gap_eV": 1.93, "gap_is_direct": false, "least_direct_gap_eV": 2.04, "density_g_per_cm3": 4.5, "volume_Å3_per_atom": 24.14, "magnetic_order": "none", "dimensions_of_bonding": 3, "is_polar": false, "nearest_neighbours_Å": {"In–S": 2.46, "Rb–S": 3.4}, "neighbours": {"Rb": "10 S (4 at 3.40, 4 at 3.76 and 2 at 4.12 Å) and 2 Rb at 3.88 Å", "In1": "6 S (2 at 2.62 and 4 at 2.64 Å) [InS₆ octahedron, angles 85 to 95°]", "In2": "6 S (1 at 2.46, 3 at 2.54 and 2 at 3.10 Å)", "In3": "6 S at 2.58 to 2.75 Å [InS₆ octahedron, angles 79 to 99°]", "S1": "4 In (1 at 2.54, 2 at 2.64 and 1 at 2.75 Å) and 1 Rb at 4.12 Å", "S2": "5 In (1 at 2.46, 2 at 2.72 and 2 at 3.10 Å)", "S3 and S4": "3 In at 2.54 to 2.62 Å and 2 Rb at 3.40 to 3.76 Å"}, "shortest_distances_of_other_pairs_Å": {"In–In": 3.61}, "lowest_mixture_of_other_formulas": [{"formula": "RbIn3S5", "space_group": "P2/m", "share_of_atoms": 0.643, "formation_energy_eV_per_atom": -0.958, "structure_is_from": "the Materials Project"}, {"formula": "In2S3", "space_group": "I4_1/amd", "share_of_atoms": 0.357, "formation_energy_eV_per_atom": -0.767, "structure_is_from": "the Materials Project"}], "energy_above_that_mixture_meV_per_atom": 0}, "structure": {"cell": {"a": 19.122, "b": 3.883, "c": 9.346, "beta": 103.11}, "sites": [["Rb", "2a", 0, 0, 0], ["In", "2d", 0, 0.5, 0.5], ["In", "4i", 0.1484, 0, 0.4224], ["In", "4i", 0.2111, 0, 0.8389], ["S", "4i", 0.0837, 0, 0.6313], ["S", "4i", 0.2634, 0, 0.3469], ["S", "4i", 0.3345, 0, 0.0209], ["S", "4i", 0.4264, 0, 0.705]], "relaxed_in": "r²SCAN", "before_relaxation": {"source": "a calculated one from the Materials Project", "space_group": "C2/m", "cell": {"a": 19.124, "b": 3.888, "c": 9.322, "beta": 102.65}, "sites": [["Rb", "2a", 0, 0, 0], ["In", "2d", 0, 0.5, 0.5], ["In", "4i", 0.1477, 0, 0.4194], ["In", "4i", 0.2113, 0, 0.8387], ["S", "4i", 0.0837, 0, 0.6303], ["S", "4i", 0.2634, 0, 0.3469], ["S", "4i", 0.3344, 0, 0.0206], ["S", "4i", 0.4265, 0, 0.7068]]}}, "notes_on_the_results": {"notes": ["A learned potential took the relaxation's first steps, and DFT finished it. Its relaxation looked for no distortion of lower symmetry, except any that an order of spins or orbitals brings. A separate calculation of its harmonic phonons, in the same method, gave an imaginary mode. That may mean that the crystal would distort at 0 K. These values are for the structure as given.", "Through its 6 S, In1 shares edges with 6 In, and corners with 4 In (In–S–In 133°). Through its 6 S, In2 shares a face with 1 In, edges with 6 In, and corners with 4 In (In–S–In 119 to 138°). Through its 6 S, In3 shares a face with 1 In, edges with 4 In, and corners with 6 In (In–S–In 119 to 138°). That count leaves out Rb.", "The relaxed crystal is itself among the listed phases, one from the Materials Project, and the Materials Project or the COD lists a sample in its space group.", "No moments survive from a start with parallel spins.", "The band gap is indirect, from a point near k = (0.96, 0.24, −0.02) to Γ. The least direct gap lies at Γ. Here k is in the reciprocal axes of the conventional cell."]}, "run_times": {"relaxation_and_ground_state": ["r²SCAN single point (14 atoms, 24 k-points, spin-polarised): 14 s on 4 vCPUs (AMD EPYC).", "r²SCAN single point (14 atoms, 144 k-points): 9 s on 16 vCPUs (AMD EPYC).", "r²SCAN relaxation (14 atoms, 24 k-points, 6 steps): 20 s on 4 vCPUs (AMD EPYC).", "r²SCAN single point with band energies (14 atoms, 24 k-points, bands at 61 k-points): 7 s on 16 vCPUs (AMD EPYC).", "r²SCAN single point with band energies, 3 runs (14 atoms, 24 k-points): from 12 s to 13 s (both of those: bands at 15 k-points) on 4 vCPUs (AMD EPYC), summing to 38 s.", "Together these used 9.1 vCPU-minutes."]}}